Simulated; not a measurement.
{"formula": "Ba2Au7Al12", "space_group": "P-6", "property": "electric field gradients and quadrupole couplings", "method": {"name": "r²SCAN", "program": "dft", "known_error": "These runs use's own PAW data, which differ from the ground state's."}, "notes": ["The gradients are for atoms at rest. Vzz is the tensor's principal value of largest size. A coupling is the size of eQVzz/h, for the isotope's tabulated quadrupole moment Q (Stone, IAEA, INDC(NDS)-0833, 2021). A site's number counts its element's sites in the structure's order.", "Spin–orbit coupling is left out, which can move the gradients at and beside Au. In our tests it moved some heavy elements' by next to nothing, and Bi's in Bi₂Se₃ by over half."], "caution": "Some of these results are doubtful; see the notes after them.", "structure": {"cell": {"a": 10.492, "c": 4.231}, "sites": [["Ba", "1a", 0, 0, 0], ["Ba", "1d", "1/3", "2/3", 0.5], ["Au", "1e", "2/3", "1/3", 0], ["Au", "3j", 0.0544, 0.4374, 0], ["Au", "3k", 0.2655, 0.2399, 0.5], ["Al", "3j", 0.1077, 0.7171, 0], ["Al", "3j", 0.3829, 0.1896, 0], ["Al", "3k", 0.0328, 0.2771, 0.5], ["Al", "3k", 0.5452, 0.4307, 0.5]], "relaxed_in": "r²SCAN", "starting_structure": "a calculated one from the Alexandria database"}, "values": {"sites": {"Ba1": {"Vzz_1e21_V_per_m2": -7.32, "asymmetry": 0.0, "isotope": "137Ba", "quadrupole_coupling_size_MHz": 41.7, "highest_NQR_line_MHz": 20.9}, "Ba2": {"Vzz_1e21_V_per_m2": -7.08, "asymmetry": 0.0, "isotope": "137Ba", "quadrupole_coupling_size_MHz": 40.4, "highest_NQR_line_MHz": 20.2}, "Au1": {"Vzz_1e21_V_per_m2": 0.96, "asymmetry": 0.0, "Vzz_axis": "along c", "isotope": "197Au", "quadrupole_coupling_size_MHz": 12.8, "highest_NQR_line_MHz": 6.38}, "Au2": {"Vzz_1e21_V_per_m2": -15.5, "asymmetry": 0.89, "Vzz_axis": "at right angles to c", "isotope": "197Au", "quadrupole_coupling_size_MHz": 205, "highest_NQR_line_MHz": 115}, "Au3": {"Vzz_1e21_V_per_m2": -4.69, "asymmetry": 0.92, "Vzz_axis": "along c", "isotope": "197Au", "quadrupole_coupling_size_MHz": 62.0, "highest_NQR_line_MHz": 35.1}, "Al1": {"Vzz_1e21_V_per_m2": 1.17, "asymmetry": 0.81, "isotope": "27Al", "quadrupole_coupling_size_MHz": 4.16, "highest_NQR_line_MHz": 1.13}, "Al2": {"Vzz_1e21_V_per_m2": -1.05, "asymmetry": 0.6, "isotope": "27Al", "quadrupole_coupling_size_MHz": 3.72, "highest_NQR_line_MHz": 1.05}, "Al3": {"Vzz_1e21_V_per_m2": -0.58, "asymmetry": 0.05, "isotope": "27Al", "quadrupole_coupling_size_MHz": 2.07, "highest_NQR_line_MHz": 0.62}, "Al4": {"Vzz_1e21_V_per_m2": -1.65, "asymmetry": 0.53, "isotope": "27Al", "quadrupole_coupling_size_MHz": 5.86, "highest_NQR_line_MHz": 1.68}}}, "ground_state": {"method": "r²SCAN", "program": "dft", "energy_above_hull_meV_per_atom": 67, "magnetic_order": "none"}, "notes_on_the_results": {"notes": ["At Au1, a coarser mesh of k-points changes the gradient by 22%.", "At Au3, a coarser mesh of k-points changes the gradient by 5%.", "By Löwdin's projections in the DFT code, Au1's d orbitals hold 9.52 electrons, and dxy + dx²−y² − (dxz + dyz)/2 − dz² is −0.03, with z along the axis of Vzz; Au2's d orbitals hold 9.54 electrons, and dxy + dx²−y² − (dxz + dyz)/2 − dz² is +0.02, with z along the axis of Vzz; Au3's d orbitals hold 9.51 electrons, and dxy + dx²−y² − (dxz + dyz)/2 − dz² is +0.04, with z along the axis of Vzz. These counts move charge from anions to cations, so they compare only between sites with like neighbours, and to about 0.03 electron. A positive imbalance makes Vzz more positive, but uneven p orbitals, which aren't counted, often outweigh it.", "The gradient at Au1, Au2 and Au3 is less sure than the known error says. Those of linear gold(I) were 11 to 38% too small, and those of square-planar gold(III) up to 1.9 mm/s off, most of all where the measured one is near zero.", "At Ba1, Ba2, Al1, Al2, Al3 and Al4, a coarser mesh of k-points may change the gradient by up to a quarter, or by 0.04 × 10²¹ V/m² where it is small.", "Where the asymmetry is near 1, Vzz's sign and axis say little."]}, "run_times": {"this_property": ["r²SCAN single point with electric field gradients (21 atoms, 540 k-points): 1.9 min on 4 vCPUs (Intel Xeon).", "r²SCAN single point with electric field gradients on a coarser k-mesh as a check (21 atoms, 300 k-points): 53 s on 4 vCPUs (Intel Xeon).", "r²SCAN single point (21 atoms, 300 k-points): 22 s on 16 vCPUs (AMD EPYC).", "Together these used 17 vCPU-minutes."]}}